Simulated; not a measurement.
{"formula": "RbSb2", "space_group": "C2/m", "property": "point defect", "of": {"defect": "interstitial H"}, "method": {"name": "r²SCAN+rVV10 supercell at one k-point, searched from several starting structures in PBEsol, corrected for its size, and set against HSE06's band edges", "program": "VASP 6.6.1, with our DFT code for the band edges and the permittivity, and pydefect 0.10.1 for the correction", "known_error": "Hydrogen's levels were 0.07 eV from measured ones on average in eight semiconductors; formation energies were 0.5 eV off for Schottky and Frenkel pairs, nearly all in halides, and a like calculation of neutral oxygen vacancies was 0.8 eV off."}, "notes": ["Charges from +1 to −1 were calculated, in a supercell of 48 atoms whose images lie 12.0 Å apart. There, at one mean-value k-point, away from Γ, VASP relaxed 13 defect structures with PBEsol, and then, with r²SCAN+rVV10, the best at each charge that the defect held. A relaxation stops, often at its first step in the second functional, once it is predicted to gain under 4 meV more in the first or 8 meV in the second, and that gain is counted. One that runs out of steps may have up to 50 meV left. The size correction (after Kumagai and Oba) uses a static permittivity of 7.3 to 12.7 by axis.", "H₂ is taken as no richer than at 1000 K and 1 bar, and all else is at 0 K.", "Only its likeliest places were calculated, so a lower one may have been missed. Only the nearest neighbours are listed, so longer bonds may be left out.", "The remaining notes are on the crystal's structure and ground state.", "Without spin–orbit coupling, a narrow gap in r²SCAN+rVV10 of a compound of Sb, Te, Hg or Tl can be too wide as well as too narrow."], "structure": {"cell": {"a": 13.911, "b": 4.166, "c": 8.592, "beta": 105.25}, "sites": [["Rb", "4i", 0.1637, 0, 0.1993], ["Sb", "4i", 0.0968, 0, 0.6093], ["Sb", "4i", 0.4331, 0, 0.1847]], "relaxed_in": "r²SCAN+rVV10", "starting_structure": "a calculated one from the Materials Project"}, "values": {"host_band_gap_eV": 0.88, "stable_charges": [1, -1], "transition_levels": [{"charges": "+1/-1", "above_valence_band_eV": 0.51, "below_conduction_band_eV": 0.37}], "formation_energy_with_fermi_level_at_valence_band_top_eV": {"+1": 1.1, "0": 1.83, "-1": 2.12}, "formation_energy_with_fermi_level_in_mid_gap_eV": 1.54, "growth_for_these_energies": {"favours_the_defect": "most", "chemical_potentials_from_elements_at_0_K_eV": {"H": -0.71}, "in_equilibrium_with": ["H₂ gas at 1000 K and 1 bar"]}, "capture_of_a_carrier": {"charge_before": 0, "captures": "electron", "zero_phonon_line_eV": 0.59, "relaxation_energy_eV": 0.49, "mean_phonon_energy_meV": null, "huang_rhys_factor": null, "classical_barrier_to_nonradiative_capture_eV": null, "emission_peak_if_radiative_eV": null, "emission_width_at_300_K_eV": null}}, "ground_state": {"method": "r²SCAN+rVV10", "program": "our DFT code", "energy_above_hull_meV_per_atom": 0, "magnetic_order": "none"}, "notes_on_the_results": {"notes": ["Aligned by the mean electrostatic potential, HSE06's valence-band top lies 0.16 eV below r²SCAN+rVV10's, and its conduction-band bottom 0.13 eV above r²SCAN+rVV10's, whose gap is 0.59 eV with the supercell's settings. These values leave out spin–orbit coupling, which narrows the ground state's gap by 0.05 eV. Unless it is said below, a deep level stays put while those edges move, so its depth changes by that edge's shift.", "The level (+1/−1) takes more than one electron at once (negative U), and there the charge 0 lies 0.22 eV higher.", "At a charge of +1, it has 1 Sb at 1.76 Å. At a charge of −1, it has 1 Sb at 1.90 Å.", "At a charge of 0 the defect can capture an electron from the conduction-band bottom, which frees 0.59 eV. The atoms then rearrange, by 10.8 amu^½ Å in mass-weighted distance, and give 0.49 eV to phonons, so the emission peaks at 0.10 eV. An atom moves by 1.5 Å or more, so that distance is too long if a like site lies nearer. By the forces that set off that motion, the phonons' mean energy is 6 meV, and so the Huang–Rhys factor is 88. That makes the band 0.12 eV wide at half its height in the cold, and 0.38 eV at 300 K. The two states' parabolas cross 0.01 eV up, which is the classical barrier to capture without light. Any error in HSE06's gap passes into these energies. This capture is at the level (0/−1), 0.29 eV above the valence-band top and 0.59 eV below the conduction-band bottom. That isn't among the levels above, since the state at a charge of 0 misses being stable by 0.22 eV where it comes nearest. In that state, with one unpaired electron and 44% of the atoms' spin on five Sb and three Rb, it has 1 Sb at 1.76 Å. One pair of parabolas doesn't describe so long a move, so the phonons' energy, the Huang–Rhys factor and the barrier can't be trusted. By these energies so much of what the capture frees goes to phonons that it would hardly give light, so its peak and width are only for information. In our tests in GaN, this method's emission peaks were 0.15 to 0.9 eV too low."]}, "run_times": {"this_property": ["Our DFT code, r²SCAN single point, 2 runs (6 atoms): 6 s (36 k-points) and 29 s (200 k-points) on 4 vCPUs.", "Our DFT code, r²SCAN single point with band energies (6 atoms, 120 k-points, bands at 168 k-points): 10 s on 16 vCPUs (AMD EPYC).", "Our DFT code, r²SCAN single point with band energies (6 atoms, 120 k-points, bands at 35 k-points): 13 s on 4 vCPUs (AMD EPYC).", "Our DFT code, HSE06 single point with band energies (6 atoms, 80 k-points, bands at 4 k-points): 2.6 min on 16 vCPUs (AMD EPYC).", "Our DFT code, r²SCAN single point with band energies (6 atoms, 96 k-points, bands at 4 k-points): 10 s on 4 vCPUs (AMD EPYC).", "Our DFT code, r²SCAN DFPT Γ-point phonons, permittivity and Born charges with their ground state (6 atoms, 120 k-points, 605-point k-mesh for the density and further k-points of its own for the field's response): 52 s on 16 vCPUs (AMD EPYC).", "pydefect, finite-size charge corrections, 15 runs: 2 to 3 s each on 4 vCPUs, summing to 36 s.", "Its runs, timed or not, include those on the perfect crystal, and any on an element, but not those behind its hull of competing phases."]}}